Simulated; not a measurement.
{"formula": "SrSeO4", "space_group": "P2_1/c", "property": "an insulator's optical gap, which is its quasiparticle gap less the exciton's binding", "method": {"name": "G₀W₀ with the Bethe–Salpeter equation, starting from the crystal as relaxed in r²SCAN", "program": "dft", "as_run": ["Optical gap by G₀W₀ and the Bethe–Salpeter equation, in the DFT code, from r²SCAN's states on its structure from r²SCAN. Spin–orbit coupling, phonons and the ions' screening are left out."], "by_quantity": ["optical gap: G₀W₀ and the Bethe–Salpeter equation, for the lowest exciton, which may be dark or indirect"], "in_general": "The lowest singlet exciton's binding energy is taken off G₀W₀'s gap from r²SCAN, which copper can make 1 eV too low. Spin–orbit coupling, phonons and the ions' screening are left out. The result missed 45 measured optical gaps above 3 eV by 0.4 eV on average, against HSE06's 0.8. It was 0.3 eV too high in d⁰ and f⁰ oxides under 5 eV, probably partly because our basis is incomplete, and averaged 0.3 too low above 5 eV. The DFT code calculates the quasiparticle levels and solves the equation. Our own scripts extrapolate both in k-points and basis, subtract the binding from the gap, and use the Wannier–Mott formula for an exciton that is too wide.", "caveats": ["No parameter was fitted to measurement, but r²SCAN is G₀W₀'s usual start here because it came nearest to measured gaps in tests, which may have included this crystal."]}, "notes": ["Optical gap by G₀W₀ and the Bethe–Salpeter equation, in the DFT code, from r²SCAN's states on its structure from r²SCAN. Spin–orbit coupling, phonons and the ions' screening are left out."], "structure": {"cell": {"a": 6.871, "b": 7.355, "c": 8.665, "beta": 127.03}, "sites": [["Sr", "4e", 0.1787, 0.1567, 0.2795], ["Se", "4e", 0.3085, 0.665, 0.1935], ["O", "4e", 0.1165, 0.6621, 0.6148], ["O", "4e", 0.1913, 0.5047, 0.2469], ["O", "4e", 0.3287, 0.6099, 0.0194], ["O", "4e", 0.4108, 0.2152, 0.1241]], "relaxed_in": "r²SCAN", "starting_structure": "a measured one from the Crystallography Open Database"}, "values": {"optical_gap_by_G₀W₀_and_the_Bethe–Salpeter_equation_in_eV": 5.93, "energy_of_the_lowest_direct_exciton_by_G₀W₀_and_the_Bethe–Salpeter_equation_in_eV": 5.96, "excess_of_the_least_direct_gap_over_the_band_gap_by_G₀W₀_before_the_exciton_in_eV": 0.03, "binding_energy_of_the_exciton_that_the_optical_gap_counts_in_eV": 1.46, "band_gap_by_G₀W₀_before_the_exciton_in_eV": 7.39, "is_found_to_have_a_dark_or_weak_lowest_exciton_with_no_bright_line_within_0.4_eV_(counted_as_no_if_its_brightness_isn't_calculated)": true}, "notes_on_the_results": {"notes": ["Band gap by G₀W₀: 7.39 eV, indirect, from the zone-boundary point k = (0.5, 0, 0) to Γ. The least direct gap is 7.42 eV, at Γ. Other k-points, in another valley or along a flat band, lie so near an edge in energy that whether the gap is direct is too close to tell. Taken at face value, the valence band is 0.03 eV lower at Γ than at the zone-boundary point k = (0.5, 0, 0). Here k is in the reciprocal axes of the conventional cell.", "On r²SCAN's bands, all moved by one shift, the equation binds the lowest singlet exciton by 1.69 eV below the least direct gap, with an electronic permittivity of 2.64 in the random-phase approximation, after numerical corrections to the 1.64 and 1.64 eV that meshes of 27 and 64 k-points give. On G₀W₀'s own levels, by a run on a coarse mesh, that becomes 1.46 eV.", "The lowest singlet is dark, with an oscillator strength under 0.0001 per nm³. It sets the optical gap all the same, since it can still absorb a little, by itself or with a phonon. The first bright line lies about 1.1 eV above it.", "Optical gap: 5.93 eV, with a numerical error of about 0.13 eV. The binding energy is taken off the band gap, which lies a little under the least direct one."], "on_the_method": {"uncertainty_of_the_calculation": {"optical gap": "0.13 eV"}}}, "run_times": {"this_calculation": ["G₀W₀@r²SCAN quasiparticle energies with their ground state, 4 runs (24 atoms): from 14 s (2 k-points, 894 bands, 100 eV screening cutoff) to 70 s (2×2×2 k-mesh, 894 bands, 100 eV screening cutoff) on 4 vCPUs (AMD EPYC), summing to 3.0 min.", "G₀W₀@r²SCAN quasiparticle energies with their ground state, 2 runs (24 atoms): 35 s (20 k-points, 894 bands, 100 eV screening cutoff) and 1.9 min (2 k-points, 3,428 bands, 260 eV screening cutoff) on 16 vCPUs.", "r²SCAN single point with band energies (24 atoms, 36 k-points, bands at 5 k-points): 12 s on 4 vCPUs (AMD EPYC).", "r²SCAN single point with band energies, 2 runs (24 atoms, 120 k-points): 8 s (bands at 15 k-points) and 10 s (bands at 53 k-points) on 16 vCPUs (AMD EPYC).", "r²SCAN DFPT permittivity and Born charges with their ground state (24 atoms, 36 k-points): 95 s on 16 vCPUs (AMD EPYC).", "BSE@r²SCAN singlet and triplet excitons with their ground state and RPA screening, 4 runs (24 atoms): from 57 s (3×3×3 k-mesh, 32 valence and 7 conduction bands, 281 empty bands in the screening, 50 eV screening cutoff) to 7.3 min (3×3×3 k-mesh, 44 valence and 26 conduction bands, 916 empty bands in the screening, 110 eV screening cutoff) on 16 vCPUs (AMD EPYC), summing to 15 min.", "BSE@G₀W₀@r²SCAN singlet exciton with its quasiparticle energies and ground state (24 atoms, 3×3×3 k-mesh, 32 valence and 7 conduction bands, 794 empty bands in the screening, 100 eV screening cutoff): 12 min on 16 vCPUs (AMD EPYC).", "Together these used 8.6 vCPU-hours."]}}